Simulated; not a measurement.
{"formula": "ZrTi5N6", "space_group": "C2/m", "property": "relaxed structure and formation energy", "method": {"name": "r²SCAN", "program": "dft", "known_error": "On compounds other than oxides and halides in our tests, it missed measured formation enthalpies by 0.06 eV per atom and volumes by 1.6% on average. Its competing phases and elements may have used one too. Put on one zero, their energies agreed within 0.13 meV per atom in nine of ten, but about one magnetic run in fifty ended in another state."}, "notes": ["A learned potential took the relaxation's first steps, and DFT finished it. No distortion of lower symmetry was looked for, except any that an order of spins or orbitals brings, so the crystal may be unstable against one.", "The hull is built from a list of measured and predicted phases of these elements, in the same method. Most of those were relaxed by a learned potential and then loosely by DFT, which in a few left the potential's cell as it was.", "In our tests the cohesive energies of 22 transition metals missed by 0.4 eV per atom on average, and a compound carries its elements' errors in proportion.", "The states at the Fermi level are averaged over about 0.1 eV.", "A label such as Ti1 counts that element's sites, in the structure's order.", "The formation energy is relative to ω-Zr (lower in r²SCAN than its usual form), ω-Ti (lower in r²SCAN than its usual form) and N₂ molecules.", "Our list of phases has no other structure of this formula, so none was compared."], "structure": {"cell": {"a": 5.267, "b": 9.135, "c": 5.263, "beta": 109.42}, "sites": [["Zr", "2a", 0, 0, 0], ["Ti", "2d", 0, 0.5, 0.5], ["Ti", "4g", 0, 0.3324, 0], ["Ti", "4h", 0, 0.1703, 0.5], ["N", "4i", 0.2573, 0, 0.7444], ["N", "8j", 0.2436, 0.3292, 0.7438]], "relaxed_in": "r²SCAN", "before_relaxation": {"source": "a calculated one from the Alexandria database", "space_group": "C2/m", "cell": {"a": 5.292, "b": 9.19, "c": 5.289, "beta": 109.49}, "sites": [["Zr", "2a", 0, 0, 0], ["Ti", "2d", 0, 0.5, 0.5], ["Ti", "4g", 0, 0.3329, 0], ["Ti", "4h", 0, 0.1696, 0.5], ["N", "4i", 0.2583, 0, 0.7438], ["N", "8j", 0.2427, 0.3287, 0.7434]]}}, "values": {"formation_energy_eV_per_atom": -1.906, "energy_above_hull_meV_per_atom": 39, "cohesive_energy_eV_per_atom": 6.73, "band_gap_eV": 0.0, "states_at_fermi_level_per_eV_per_atom": 0.42, "unenhanced_sommerfeld_coefficient_mJ_per_K2_per_mol_of_atoms": 0.98, "density_g_per_cm3": 5.77, "volume_Å3_per_atom": 9.95, "magnetic_order": "none", "dimensions_of_bonding": 3, "is_polar": false, "nearest_neighbours_Å": {"Ti–N": 2.08, "Zr–N": 2.2}, "neighbours": {"Zr": "6 N (2 at 2.20 and 4 at 2.21 Å) and 12 Ti (4 at 3.04, 4 at 3.05 and 4 at 3.06 Å) [ZrN₆ octahedron]", "Ti1": "6 N (2 at 2.09 and 4 at 2.15 Å), 10 Ti (2 at 3.01, 4 at 3.04 and 4 at 3.06 Å) and 2 Zr at 3.04 Å [TiN₆ octahedron]", "Ti2": "6 N (4 at 2.15 and 2 at 2.16 Å), 9 Ti at 3.02 to 3.06 Å and 3 Zr (1 at 3.04 and 2 at 3.05 Å) [TiN₆ octahedron]", "Ti3": "6 N (2 at 2.08, 2 at 2.15 and 2 at 2.18 Å), 10 Ti at 3.01 to 3.11 Å and 2 Zr at 3.06 Å [TiN₆ octahedron]", "N1": "5 Ti (1 at 2.09, 2 at 2.16 and 2 at 2.18 Å) and 1 Zr at 2.20 Å", "N2": "5 Ti (1 at 2.08 and 4 at 2.15 Å) and 1 Zr at 2.21 Å"}, "lowest_mixture_of_other_formulas": [{"formula": "TiN", "space_group": "Fm-3m", "share_of_atoms": 0.833, "formation_energy_eV_per_atom": -1.943, "structure_is_from": "the Materials Project"}, {"formula": "ZrN", "space_group": "P6_3/mmc", "share_of_atoms": 0.167, "formation_energy_eV_per_atom": -1.953, "structure_is_from": "our own calculations"}], "energy_above_that_mixture_meV_per_atom": 39}, "notes_on_the_results": {"notes": ["The ZrN in the mixture lies 16 meV per atom below a measured form, which is in space group Fm-3m (COD 1538058).", "The relaxed crystal is itself among the listed phases, one from Alexandria.", "No lower state came from starting with parallel or opposed spins."]}, "run_times": {"relaxation_and_ground_state": ["The learned potential PET-MAD, first guess at the structure, which DFT may not use (12 atoms): 10 s on 4 vCPUs (Intel Xeon).", "r²SCAN single point, 2 runs (12 atoms): 10 s (100 k-points, spin-polarised) and 11 s (288 k-points, light settings) on 4 vCPUs (AMD EPYC).", "r²SCAN single point, 9 runs (12 atoms): from 6 s to 12 s (both of those: 288 k-points, spin-polarised, light settings) on 16 vCPUs (AMD EPYC), summing to 74 s.", "r²SCAN relaxation, 2 runs (12 atoms): 8 s (288 k-points, 5 steps) and 12 s (768 k-points, 4 steps) on 16 vCPUs (AMD EPYC).", "r²SCAN single point with band energies (12 atoms, 420 k-points, bands at 518 k-points): 14 s on 16 vCPUs (AMD EPYC).", "Together these used 31 vCPU-minutes."]}}